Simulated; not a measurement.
{"formula": "LaNiGe3", "space_group": "Cmmm", "property": "plasma frequency and Fermi velocity", "method": {"name": "r²SCAN", "program": "The DFT code and BoltzTraP2 26.3.1", "known_error": "In our tests on 28 metals, its plasma frequencies missed the measured ones by 13% in the median and were mostly too high, most of all in the magnets Fe and FeSn, at 1.7 and 2.6 times the measured."}, "notes": ["BoltzTraP2 interpolated the bands from 1296 irreducible k-points. The sums over the Fermi surface are at 300 K, without spin–orbit coupling. The plasma frequency is Drude's, unscreened. All electrons are taken to have one mean free path λ, which isn't calculated. Correlations that make electrons heavier are left out.", "The remaining notes are on the crystal's structure and ground state.", "Another structure of this formula, one from the Materials Project in space group I4mm, lies 7 meV per atom below the crystal."], "structure": {"cell": {"a": 4.175, "b": 21.932, "c": 4.233}, "sites": [["La", "4i", 0, 0.1676, 0], ["Ni", "4j", 0, 0.3928, 0.5], ["Ge", "4i", 0, 0.444, 0], ["Ge", "4j", 0, 0.0561, 0.5], ["Ge", "4j", 0, 0.2842, 0.5]], "relaxed_in": "r²SCAN", "starting_structure": "a calculated one from the Alexandria database"}, "values": {"plasma_frequency_eV": 3.74, "rms_fermi_velocity_1e5_m_per_s": 6.08, "resistivity_times_mean_free_path_1e-16_ohm_m2": 22.6, "lowest_plasma_frequency_eV": 2.28, "highest_plasma_frequency_eV": 4.44, "resistivity_times_mean_free_path_along_best_axis_1e-16_ohm_m2": 15.8, "resistivity_times_mean_free_path_along_worst_axis_1e-16_ohm_m2": 57.6}, "ground_state": {"method": "r²SCAN", "program": "dft", "energy_above_hull_meV_per_atom": 19, "magnetic_order": "none"}, "notes_on_the_results": {"notes": ["The plasma frequency is 4.44 eV along a, 4.12 along c and 2.28 along b, with a root mean square of 3.74. On their own k-mesh, these sums have 0.28 states per eV and atom at the Fermi level.", "The resistivity times λ is 15.8 × 10⁻¹⁶ Ω m² along a, 19.2 along c and 57.6 along b, with a harmonic mean of 22.6."]}, "run_times": {"this_property": ["r²SCAN single point with band energies, 7 runs (10 atoms, 240 k-points): from 15 s (bands at 238 k-points) to 28 s (bands at 1,296 k-points) on 16 vCPUs, summing to 2.3 min.", "BoltzTraP2, band interpolation and Boltzmann transport, 4 runs (10 atoms, 5 bands): from 4 s (85 irreducible k-points) to 8 s (1,296 irreducible k-points) on 4 vCPUs (Intel Xeon), summing to 21 s.", "Together these used 38 vCPU-minutes."]}}